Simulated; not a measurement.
{"formula": "FeWO4", "space_group": "P2/c", "property": "relaxed structure and ground state", "method": {"name": "rev-vdW-DF2", "program": "VASP 6.6.1", "in_general": "The crystal is relaxed with density functional theory in VASP, a plane-wave PAW code, using rev-vdW-DF2, a nonlocal van der Waals functional, with spin. DFT starts from a learned potential's guess (PET-MAD or PET-OMat) where that lies near the starting structure, and from the starting structure too where the guess goes far. A few collinear magnetic orders are tried wherever a moment survives, and the relaxation keeps the starting symmetry unless such an order lowers it. All this is at 0 K, for perfectly ordered crystals, without zero-point energy, spin–orbit coupling or a Hubbard U. VASP gives the energies, forces and stresses, and our own optimiser moves the atoms and the cell, with the stress corrected for the finite cutoff.", "caveats": ["This functional's exchange is a GGA's, which makes a magnetic insulator's gap far too narrow, or closes it. In our test rev-vdW-DF2 gave NiCl₂ 1.0 eV, where HSE06 gave 4.2.", "The ground state's runs didn't search the filling of the open d or f shell, so a state of lower energy, perhaps with a gap, may have been missed."]}, "notes": ["This functional's exchange is a GGA's, which makes a magnetic insulator's gap far too narrow, or closes it. In our test rev-vdW-DF2 gave NiCl₂ 1.0 eV, where HSE06 gave 4.2."], "structure": {"cell": {"a": 4.672, "b": 5.688, "c": 4.954, "beta": 89.3}, "sites": [["Fe", "2e", 0, 0.1511, 0.25], ["W", "2f", 0.5, 0.6739, 0.25], ["O", "4g", 0.2429, 0.1264, 0.5995], ["O", "4g", 0.2789, 0.388, 0.0738]], "relaxed_in": "rev-vdW-DF2", "starting_structure": "a measured one from the Crystallography Open Database", "before_relaxation": {"space_group": "P2/c", "cell": {"a": 4.73, "b": 5.703, "c": 4.952, "beta": 90}, "sites": [["Fe", "2e", 0, 0.1744, 0.25], ["W", "2f", 0.5, 0.6799, 0.25], ["O", "4g", 0.2462, 0.1256, 0.6096], ["O", "4g", 0.2841, 0.395, 0.066]]}}, "values": {"volume_Å3_per_atom": 10.97, "density_g_per_cm3": 7.66, "formation_energy_eV_per_atom": -1.918, "band_gap_eV": 0.0, "magnetic_order": "antiferromagnetic", "net_spin_moment_μB_per_formula_unit": 0.0, "largest_atomic_spin_moment_μB": 3.27}, "measured": ["Measured at an unlisted temperature: a = 4.730 Å, b = 5.703 Å, c = 4.952 Å and β = 90.00° (Zeitschrift für Kristallographie 124, 192, 1967; COD 9008124). The relaxed volume is 1.4% smaller. In the measured cell, the relaxed fractional coordinates put every atom within 0.14 Å of its measured place."], "notes_on_the_results": {"notes": ["Relaxed FeWO₄: space group P2/c, 12 atoms in the primitive cell, 10.97 Å³ per atom, 7.66 g/cm³", "Neighbours: Fe has 6 O (2 at 2.06, 2 at 2.08 and 2 at 2.09 Å) [FeO₆ octahedron, angles 81 to 98°]. W has 6 O (2 at 1.82, 2 at 1.93 and 2 at 2.12 Å) [WO₆ octahedron, uneven bonds, angles 77 to 103°]. O1 has 1 W at 1.82 Å and 2 Fe at 2.08 and 2.09 Å. O2 has 2 W at 1.93 and 2.12 Å and 1 Fe at 2.06 Å. The shortest Fe–Fe distance is 3.02 Å, W–W 3.17 Å and Fe–W 3.53 Å.", "Formation energy: −1.918 eV per atom, from ferromagnetic bcc Fe (space group Im-3m), bcc W (space group Im-3m) and O₂ molecules.", "Magnetism: antiferromagnetic, with no net moment. Spins are parallel out to 3.02 Å, and opposed in half of the Fe–Fe pairs at 4.68 Å and in none at 4.95 Å. The spins form alternating (100) layers, 4.7 Å apart. The moments within atomic spheres, whose radii are about 0.4 of each atom's shortest bond and so grow with it, are Fe ±3.27, O1 ±0.05 μB.", "This is the lowest state found from 13 collinear starts. On the structure relaxed from parallel spins, rougher runs with fewer k-points give the states these energies in meV per Fe, by the share of Fe–Fe pairs that are opposed: this order (none at 3.04 Å, none at 4.65 Å, all at 4.67 Å and none at 5.70 Å), −11.8; none at 3.04 Å, all at 4.65 Å, all at 4.67 Å and all at 5.70 Å, −7.3; none at 3.04 Å, all at 4.65 Å, none at 4.67 Å and all at 5.70 Å, −3.0; parallel, 0; all at 3.04 Å, all at 4.65 Å, none at 4.67 Å and none at 5.70 Å, +85. With each relaxed and with the full k-points, this state lies 13.0 meV per Fe below parallel spins. The list leaves out further states, from +34 up.", "Band gap (rev-vdW-DF2): none, or under 0.05 eV, as the valence and conduction bands touch or nearly do. They are at most 0.03 eV apart, and the search goes no further. The density of states at the Fermi level, averaged over about 0.1 eV, is 0.31 per eV per atom."]}, "run_times": {"this_calculation": ["VASP, rev-vdW-DF2 single point, 9 runs (12 atoms): from 83 s (36 k-points, spin-polarised, light settings) to 8.9 min (360 k-points, spin-polarised) on 16 vCPUs, summing to 31 min.", "VASP, rev-vdW-DF2 single point, 12 runs (24 atoms, spin-polarised): from 3.2 min (60 k-points, light settings) to 13 min (180 k-points) on 32 vCPUs, summing to 66 min.", "The learned potential PET-OMat, finite-difference Hessian to precondition DFT's relaxation, 5 runs: from 8 s (12 atoms) to 11 s (24 atoms) on 4 vCPUs (AMD EPYC), summing to 47 s.", "VASP, rev-vdW-DF2 relaxation, 3 runs (12 atoms): from 5.7 min (160 k-points, 3 steps) to 17 min (144 k-points, 9 steps) on 16 vCPUs, summing to 40 min.", "VASP, rev-vdW-DF2 relaxation, 2 runs (24 atoms, spin-polarised): 21 min (72 k-points, 4 steps) and 40 min (90 k-points, 6 steps) on 32 vCPUs.", "VASP, rev-vdW-DF2 single point with band energies (24 atoms, 180 k-points, bands at 163 k-points, spin-polarised): 16 min on 32 vCPUs (AMD EPYC).", "Together these used 96 vCPU-hours."]}}